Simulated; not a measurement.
{"formula": "KNaOsCl6", "space_group": "P312", "property": "magnetic ordering temperature, exchange couplings and magnons", "method": {"name": "r²SCAN+rVV10 fit to collinear orders' energies, with a classical Monte Carlo", "program": "The DFT code and UppASD 6.0.2", "known_error": "On insulators in our tests, it came within a quarter of the measured ordering temperature for 8 of 17, and was mostly too high."}, "notes": ["These values belong to the calculated collinear order, which may well not be the real one, and another order would have others.", "The couplings are from the energies of collinear orders, with the relaxed crystal held. 14 runs were made, in cells of up to 36 atoms. The k-meshes have 24 to 48 points. The order's distortion, which is averaged out of the structure, is left out of these runs too. It lowers the calculated order, so the model can understate that order's stability and its ordering temperature.", "The Curie–Weiss temperature is much rougher than an ordering temperature, and can have the wrong sign where couplings compete.", "With the same couplings, quantum spins S would have mean-field and Curie–Weiss temperatures (S + 1)/S times as large as these classical ones.", "The values leave out spin–orbit coupling.", "The remaining notes are on the crystal's structure and ground state.", "Without a U, the gap in r²SCAN+rVV10 of a compound with moments on an open d shell can be several times too narrow.", "The magnetic orders were compared without spin–orbit coupling, which is strong on Os, and can change which is lowest.", "r²SCAN+rVV10 can choose the wrong magnetic order, or give one to a crystal that really has none."], "caution": "Some of these results are doubtful; see the notes after them.", "values": {"neel_temperature_K": null}, "structure": {"cell": {"a": 6.722, "c": 6.386}, "sites": [["K", "1a", 0, 0, 0], ["Na", "1d", "1/3", "2/3", 0.5], ["Os", "1f", "2/3", "1/3", 0.5], ["Cl", "6l", 0.3881, 0.0455, 0.7132]], "relaxed_in": "r²SCAN+rVV10", "starting_structure": "a calculated one from the Alexandria database"}, "ground_state": {"method": "r²SCAN+rVV10", "program": "dft", "energy_above_hull_meV_per_atom": 59, "magnetic_order": "antiferromagnetic"}, "notes_on_the_results": {"notes": ["Those differ slightly, which adds to the error of any difference between the runs, and can by itself fail a check.", "The fit is too poor for any of the figures below to be given as a value. Such a misfit comes from couplings of more than two spins, from orbitals that are filled differently in different orders, or from longer couplings than could be fitted.", "They are fitted to E = −Σ J e·e over pairs of unit vectors, so a positive J favours parallel spins. There are 4 couplings, out to 9.3 Å, which take in those of longer bonds. Of the couplings, 1 is too small to tell from none, and taken as none. The fit misses the energies by 1.1 meV per spin, where those energies span 6.9 meV per spin. The spins are Os 2.0 μB, by the orders' net moments.", "The chief couplings in meV, each with the first atom's number of such neighbours and how their spins lie: Os–Os −2.49 (2 at 6.39 Å, opposed), −0.55 (6 at 6.72 Å, 67% opposed), +0.63 (6 at 9.27 Å, 33% opposed).", "All of one atom's couplings add up to: Os +7.35 meV. In such a sum each counts as positive where it favours this order. In the model, parallel spins lie 5.9 meV per spin above this order, with the structure held.", "Cooled in UppASD, the model ends in a spiral or canted state, 0.95 meV per spin below this order. That gain is 20.5% of the cooled state's energy. In that state the Os–Os pairs at 6.72 Å that are parallel in this order have a mean cosine of −0.50, and the Os–Os pairs at 9.27 Å that are opposed in this order have a mean cosine of +0.87. The gain is under twice what the fit misses its own energies by, so it doesn't show which state is really lower.", "In a classical Monte Carlo (UppASD) the cooled state orders at 23 K, against 34 K in mean field. That state isn't the collinear order that was calculated. The Curie–Weiss temperature is −18 K for these classical spins.", "The remaining notes are on the crystal's structure and ground state.", "In its magnetic order, a distortion strains the crystal by up to 0.8% and shifts atoms by up to 0.06 Å, which is averaged out in the structure that is given.", "By the formula's charges, its Os has four 5d electrons, and in an octahedron spin–orbit coupling usually leaves such an ion with no moment (J = 0). So the real crystal may well have no moments on Os, and no order of them. In our tests K₂OsBr₆ and Ba₂YIrO₆ kept their moments even with the coupling, though both are really non-magnetic (Warzanowski et al., doi:10.1103/PhysRevB.108.125120, 2023; and Hammerath et al., arXiv:1707.06027, 2017)."]}, "run_times": {"this_property": ["r²SCAN+rVV10 single point, 12 runs (spin-polarised): from 24 s (18 atoms, 45 k-points) to 2.7 min (36 atoms, 24 k-points) on 16 vCPUs (Intel Xeon), summing to 12 min.", "r²SCAN+rVV10 single point, 2 runs (18 atoms, 48 k-points, spin-polarised): 35 to 43 s each on 16 vCPUs (Intel Xeon).", "UppASD, classical Heisenberg Monte Carlo temperature scan with the model's ground state (2 spins and 14 couplings per cell, supercells of some thousands of spins): 34 s on 16 vCPUs (AMD EPYC).", "Together these used 3.8 vCPU-hours."]}}